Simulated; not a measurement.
{"formula": "AuBi2Se", "space_group": "R-3m", "property": "optical response and colour of a metal", "method": {"name": "r²SCAN+rVV10", "program": "dft", "known_error": "In our tests on 21 metals, its reflectance near 633 nm missed the measured one by 4 percentage points in the median, but by 19 to 28 in copper, TiN and AuAl₂, and in an earlier test by 38 in VN."}, "notes": ["The spectrum is that of independent particles, without local fields or spin–orbit coupling. The free electrons' damping isn't calculated, but taken as 0.1 eV. The transitions between bands are smeared by 0.1 eV, and their lifetimes, which would smooth peaks and dips, are left out.", "A reflectance is a flat surface's at normal incidence, and the colour is that of its mirror reflection in daylight. They and ε are means over polarisations. The film is free-standing and has that mean ε, and the sunlight is AM1.5G. The sphere is far smaller than the wavelength, and a value for a range is a mean over photon energy. The dip is the lowest clear local minimum from 390 to 750 nm, and its place is only rough.", "r²SCAN+rVV10 puts the filled d bands of Au too high, so any transitions from them begin too low, in a true metal by some tenths of an eV.", "The lowest plasmon is taken as the first energy at which ε₁ rises through zero with an ε₂ under 2, or under 5 if that zero is sharp. The strongest peak of energy loss can lie far higher. Over 8 eV ε₁ often grazes zero, so the plasmon can be many eV wide, and another zero could have counted. Its energy hasn't been tested against measurement."], "structure": {"cell": {"a": 4.012, "c": 22.472}, "sites": [["Au", "3a", 0, 0, 0], ["Bi", "6c", 0, 0, 0.2559], ["Se", "3b", 0, 0, 0.5]], "relaxed_in": "r²SCAN+rVV10", "starting_structure": "a calculated one from the Alexandria database"}, "values": {"unscreened_plasma_energy_of_free_electrons_eV": 8.06, "least_unscreened_plasma_energy_over_polarisations_eV": 7.73, "polarisation_of_plasmon_and_onset": "none, as they are those of the mean ε", "lowest_plasmon_eV": 10.86, "interband_onset_eV": null, "reflectance_percent": {"450 nm": 77, "550 nm": 77, "633 nm": 70, "650 nm": 68}, "permittivity_at_633_nm": {"ε1": -15, "ε2": 31}, "dip_in_reflectance": {"wavelength_nm": 680, "reflectance_percent": 67}, "interband_ε2": {"0.5 eV": 88, "0.75 eV": 62, "1 eV": 24, "1.25 eV": 13, "1.5 eV": 22, "2 eV": 30, "3 eV": 8.9, "5 eV": 3.4}, "plasmonic_quality_−ε1/ε2_at_633_nm": 0.48, "colour_CIELAB": {"L*": 90, "a*": -3, "b*": -1, "C*": 4}, "sunlight_absorbed_by_an_opaque_piece_percent": 21, "daylight_through_a_10_nm_film_percent": 14, "width_of_hyperbolic_range_eV": 0.0, "absorption_of_a_small_sphere_in_water_um2_per_um3": {"400 to 700 nm": 9.4, "700 to 1350 nm": 3.2}, "mean_interband_ε2_from_800_to_2500_nm": 38}, "ground_state": {"method": "r²SCAN+rVV10", "program": "dft", "energy_above_hull_meV_per_atom": 80, "magnetic_order": "none"}, "notes_on_the_results": {"notes": ["The free electrons' plasma energy is 8.06 eV (8.2 across c and 7.7 along c). With the transitions between bands, the lowest plasmon lies at 10.86 eV, where the mean ε₁ rises through zero and ε₂, with the free electrons' part, is 1.5.", "Up to 8 eV, the mean ε₂ of the transitions between bands has a local peak of 30 at 2.0 eV. It is already over 1 at 0.3 eV, the lowest energy that is looked at, so no onset is given. A clear window, in which it stays under 1 just above the plasmon, is looked for only where the plasmon lies under 5 eV.", "At 633 nm, depending on the polarisation, it reflects 67% across c and 75% along c, a contrast of 9 points by the unrounded values.", "The absorption of a small sphere of it in water has no strong, clear peak between 0.5 and 5 eV, but rises to 155 μm² per μm³ by 5 eV. The sphere's plasmon needs ε₁ near −3.5 and a small ε₂.", "From 7.42 eV to 7.60 eV, ε₁ is negative for one polarisation and positive for another. But to count as hyperbolic it has to be larger in size than ε₂ in both, and no such range is 0.05 eV wide. Within that stretch it comes nearest at 7.52 eV, where ε is 0.26 + 3.6i across c and −1.6 + 2.7i along c."]}, "run_times": {"this_property": ["r²SCAN+rVV10 single point with independent-particle optics (4 atoms, 578 k-points, 289-point k-mesh for the optics, 64 bands, k·p interpolation between the k-points): 45 s on 4 vCPUs (Intel Xeon)."]}}